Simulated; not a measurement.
{"property": "formation energy and charge levels of a defect in a 2D semiconductor or insulator", "host": "monolayer SnS₂ (1T)", "formula": "SnS2", "defect": "an interstitial of W inside the layer", "symbol": "W_i", "series": ["Interstitials in monolayer SnS₂, with what is put in changing", "Monolayers with W as an interstitial, with the host changing"], "method": "Plane-wave PAW DFT in our DFT code, on a free-standing monolayer that repeats only in its plane, with no symmetry and no vibrations. r²SCAN+rVV10 made 95 rough relaxations in a cell of 36 sites at one k-point, from different sites, remade bonds, random moves and net spins, and from the lowest neutral shapes among 120 relaxations in a learned potential. The search had no starts from the learned potential PET-MAD. In 3,051 other cases its starts gave a neutral form over 0.1 eV (4% of a typical gap) below the other first starts' in 1.0%, and such a form of another defect in 2.4%. That test covered only neutral states. r²SCAN+rVV10 relaxed the lowest few at each charge in the main cell of 108 sites at Γ, and HSE06, which has no dispersion here, relaxed the lowest few of those, and each charge's shape at the next. r²SCAN+rVV10 also tried HSE06's lowest. rev-vdW-DF2 relaxed only r²SCAN+rVV10's lowest, or failing that HSE06's. Each of these three functionals has its own lattice, which is held. Forces were brought under 0.025 eV/Å. The charges from −2 to +2 were tried. The screened hybrid is a single point on HSE06's structure. It is r²SCAN with a share of exact exchange that follows the sheet's calculated screening, from 13% at short range to 100% at long range. Spin–orbit coupling is only in the values that name it, which are single points with any moment along the normal. Each listed charge's lowest state in the main cell was tested by our DFT code's search for lower electronic states. A charged cell is corrected to a lone defect by our own form of the dielectric-slab correction (after Komsa and others, Phys. Rev. X 4, 031044), with r²SCAN+rVV10's static polarisabilities and the far atoms' potentials.", "lab_check_and_known_error": "This kind missed its lab check for levels, sites and ionisation energies, and passed it for the type of doping. The levels were measured by tunnelling in Mo and W dichalcogenides on substrates, while these sheets are free, and are themselves uncertain by 0.1 to 0.35 eV. With spin–orbit shifts added, HSE06's one-electron levels missed 21 measured depths by 0.30 eV on average (14% of the gap, against a mark of 10%), mostly by being shallower, and ordered 87% of clearly different pairs rightly. Its charge transition levels missed 12 by 0.29 eV (15%), the screened hybrid's by 0.27 (14%), and both ordered only 55% rightly. HSE06 had the measured type of doping in 24 of 26 cases, and the site, shape or spin in 10 of 14, some of them measured on thicker crystals, and two hosts' ionisation energies missed by 3% on average. Before doubtful measurements were set aside those were 25 of 29, 10 of 15 and, for three hosts, 6%. No formation energy was checked against a measurement. In r²SCAN+rVV10, and mostly in Mo and W dichalcogenides, a cell about twice as large moved formation energies and levels by 0.02 eV on average (under 1% of the mean energy or gap), though a shallow carrier's can move by 0.2. In that functional VASP repeated 49 formation energies to 0.02 eV on average (0.7% of their mean size), and 99 levels to under 0.01 eV (0.3% of the gap). In 59 cases from across this kind, a search with three times the starts found an HSE06 state that was over 0.1 eV lower (4% of a typical gap) at 10 of 195 charges, by up to 0.85 eV, though at none in a Mo or W dichalcogenide.", "definitions": "A defect counts as named while its guests stay near their sites and no other atom leaves its own by most of a bond. Other defects of the same atoms, such as swaps, weren't searched in full. Charge transition levels are thermodynamic, between the lowest shapes and spins found at each charge, and include the weakly screened energy of charging a sheet in vacuum. Of the band gaps, only the screened hybrid's and G₀W₀'s have that energy too, so a level just beyond another method's edge (a negative depth) can be inside a free sheet's gap. The screened hybrid's depths can be a few tenths of an eV too large, as its gap is mostly wider than G₀W₀'s and lacks spin–orbit coupling. A substrate or a dielectric would narrow the gap, and make donors and acceptors shallower. A carrier spreads over the cell if its mean weight on the outer half of the atoms is over 60% of that on all. A charge that is only such a carrier isn't counted, and a method that doesn't hold a charge has no value for its levels. A defect that is positive at mid-gap acts as a donor, and one that is negative as an acceptor, while a neutral one may still be a deep trap. There two charges are given where a level lies within 0.1 eV, and a neutral defect's spread carrier counts as given up. The screening length is 2π times the in-plane polarisability. One-electron levels are Kohn–Sham eigenvalues above that method's valence band, aligned by the far atoms with no charge correction. They're among the ten bands on either side of the last filled one, less those that spread over the cell. Without spin or spin–orbit coupling each holds two electrons. HSE06's solid reservoirs have r²SCAN+rVV10's cells, which are scaled to its own minimum unless they hold layers, chains or molecules. In a limit that is rich in one of the host's elements, the monolayer sets the other's, and no further compound is considered. A method in which the monolayer is unstable against its elements has no such limits. Heights count from the bent sheet, and nearest atoms are in Å from the defect's middle, with z along the normal. Moments are Hirshfeld's. A small v is a vacancy.", "notes": ["In HSE06 and r²SCAN+rVV10 neutral W_i is metastable, since the same atoms are lower as another defect, which is described at the end. No barrier between them was calculated, and no other neutral value is of that form.", "W_i(+1) ended with another shape in rev-vdW-DF2 than it started with.", "The charge +3 wasn't tried, and may be stable too.", "This interstitial is highly metastable, and pushes one of the host's atoms off its site at only some charges. Each form is the lowest that stayed inside the sheet, so its levels and its stable and mid-gap charges may join different centres, and depend on which forms count.", "In the screened hybrid the charge -1 is stable over less than 0.15 eV, which is within the method's error.", "In the screened hybrid the charge -2 is stable over less than 0.15 eV, which is within the method's error."], "host_values": {"lattice_constants_Å": {"HSE06": [3.66], "r²SCAN+rVV10": [3.655], "rev-vdW-DF2": [3.683]}, "bonds_in_HSE06_Å": {"Sn–S": [2.56]}, "band_gap_eV": {"HSE06": 2.52, "screened hybrid": 3.58, "r²SCAN+rVV10": 1.95, "rev-vdW-DF2": 1.48, "r²SCAN+rVV10 with spin–orbit coupling": 1.96, "G₀W₀ from r²SCAN, on HSE06's structure": 3.38}, "valence_band_from_the_vacuum_eV": {"HSE06": -7.44, "screened hybrid": -8.03, "r²SCAN+rVV10": -7.11, "rev-vdW-DF2": -6.95, "r²SCAN+rVV10 with spin–orbit coupling": -7.11}, "static_screening_length_in_r²SCAN+rVV10_Å": 46.2, "carriers_trapped_by_the_perfect_sheet": {"about": "In the same cells and methods, the sheet with no defect was searched for a pair of holes or of electrons that traps itself, from joined atoms and broken bonds, and in HSE06 for a single carrier, from a few distortions. A positive depth means that they are lower trapped than in the band, and a negative one that the state is metastable. No barrier to trapping was calculated, and none of this was checked against a measurement.", "states": [{"carriers": "two holes", "structure_in_HSE06": "Of the host's atoms, these have drawn together: S–S from 3.66 to 2.11 Å. Of the host's atoms, these have drawn apart: S–Sn from 2.56 to 3.73 Å and S–Sn from 2.56 to 3.74 Å. The sheet bends by 0.2 Å across the cell.", "transition": "(+2/0)", "above_the_valence_band_eV": {"HSE06": 0.08, "screened hybrid": 0.51, "r²SCAN+rVV10": -0.37}}]}, "formation_energy_eV_per_formula_unit": {"HSE06": -1.36, "r²SCAN+rVV10": -1.38, "rev-vdW-DF2": -1.11}}, "formation_energy_when_neutral_eV": {"caution": "Some of these results are doubtful; see the notes after them.", "from bcc W": {"HSE06": 2.41, "r²SCAN+rVV10": 2.7, "rev-vdW-DF2": 1.96}, "notes_on_the_results": {"caution": ["At the charge 0 the same atoms were 2.0 eV lower as another defect, in HSE06, which isn't counted."]}}, "energy_released_as_the_free_neutral_atom_joins_the_sheet_eV": {"HSE06": 5.25, "r²SCAN+rVV10": 5.66, "rev-vdW-DF2": 6.77}, "charge_with_the_Fermi_level_at_mid_gap": {"HSE06": "+1", "screened hybrid": "+1", "r²SCAN+rVV10": "+1", "rev-vdW-DF2": "+1"}, "charges_stable_within_the_gap": {"HSE06": [2, 1, 0], "screened hybrid": [2, 1, 0, -1, -2]}, "charge_transition_levels": [{"transition": "(+2/+1)", "from_the_vacuum_eV": {"HSE06": -6.76, "screened hybrid": -6.88, "r²SCAN+rVV10": -6.76, "rev-vdW-DF2": -6.77, "r²SCAN+rVV10 with spin–orbit coupling": -6.76}, "above_the_valence_band_eV": {"HSE06": 0.68, "screened hybrid": 1.14, "r²SCAN+rVV10": 0.35, "rev-vdW-DF2": 0.18, "r²SCAN+rVV10 with spin–orbit coupling": 0.35}, "below_the_conduction_band_eV": {"HSE06": 1.84, "screened hybrid": 2.44, "r²SCAN+rVV10": 1.6, "rev-vdW-DF2": 1.31, "r²SCAN+rVV10 with spin–orbit coupling": 1.6}}, {"transition": "(+1/0)", "caution": "Some of these results are doubtful; see the notes after them.", "from_the_vacuum_eV": {"HSE06": -5.95, "screened hybrid": -5.98, "r²SCAN+rVV10": -5.96, "rev-vdW-DF2": -6.05, "r²SCAN+rVV10 with spin–orbit coupling": -5.96}, "above_the_valence_band_eV": {"HSE06": 1.49, "screened hybrid": 2.04, "r²SCAN+rVV10": 1.16, "rev-vdW-DF2": 0.89, "r²SCAN+rVV10 with spin–orbit coupling": 1.15}, "below_the_conduction_band_eV": {"HSE06": 1.03, "screened hybrid": 1.54, "r²SCAN+rVV10": 0.8, "rev-vdW-DF2": 0.59, "r²SCAN+rVV10 with spin–orbit coupling": 0.81}, "notes_on_the_results": {"caution": ["At the charge 0 the same atoms were 2.0 eV lower as another defect, in HSE06, which isn't counted."]}}, {"transition": "(0/-1)", "caution": "Some of these results are doubtful; see the notes after them.", "from_the_vacuum_eV": {"HSE06": -4.6, "screened hybrid": -4.55, "r²SCAN+rVV10": -4.68, "rev-vdW-DF2": -5.29, "r²SCAN+rVV10 with spin–orbit coupling": -4.67}, "above_the_valence_band_eV": {"HSE06": 2.84, "screened hybrid": 3.48, "r²SCAN+rVV10": 2.44, "rev-vdW-DF2": 1.65, "r²SCAN+rVV10 with spin–orbit coupling": 2.44}, "below_the_conduction_band_eV": {"HSE06": -0.31, "screened hybrid": 0.1, "r²SCAN+rVV10": -0.48, "rev-vdW-DF2": -0.17, "r²SCAN+rVV10 with spin–orbit coupling": -0.49}, "notes_on_the_results": {"caution": ["At the charge -1 the carrier is lower when spread over the cell in r²SCAN+rVV10, where a higher state that holds it is counted. At the charge 0 the same atoms were 2.0 eV lower as another defect, in HSE06, which isn't counted. At the charge -1 the same atoms were 0.6 eV lower as another defect, in r²SCAN+rVV10's rough search, which isn't counted."]}}, {"transition": "(-1/-2)", "caution": "Some of these results are doubtful; see the notes after them.", "from_the_vacuum_eV": {"HSE06": -4.49, "screened hybrid": -4.49, "r²SCAN+rVV10": -4.41, "rev-vdW-DF2": -4.66, "r²SCAN+rVV10 with spin–orbit coupling": -4.4}, "above_the_valence_band_eV": {"HSE06": 2.95, "screened hybrid": 3.54, "r²SCAN+rVV10": 2.71, "rev-vdW-DF2": 2.29, "r²SCAN+rVV10 with spin–orbit coupling": 2.71}, "below_the_conduction_band_eV": {"HSE06": -0.43, "screened hybrid": 0.05, "r²SCAN+rVV10": -0.75, "rev-vdW-DF2": -0.8, "r²SCAN+rVV10 with spin–orbit coupling": -0.75}, "notes_on_the_results": {"caution": ["At the charge -1 the carrier is lower when spread over the cell in r²SCAN+rVV10, where a higher state that holds it is counted. At the charge -1 the same atoms were 0.6 eV lower as another defect, in r²SCAN+rVV10's rough search, which isn't counted. At the charge -2 the same atoms were 0.4 eV lower as another defect, in r²SCAN+rVV10, which isn't counted."]}}], "agreement_of_the_methods": "HSE06, r²SCAN+rVV10 and rev-vdW-DF2 agree on the sign of the formation energy from the elements, and span 0.74 eV, or 27% of the largest. HSE06, screened hybrid, r²SCAN+rVV10 and rev-vdW-DF2 agree on its charge at mid-gap. From the vacuum, the 4 functionals' (+2/+1) levels span 0.12 eV, or 5% of HSE06's gap. From the vacuum, the 4 functionals' (+1/0) levels span 0.10 eV, or 4% of HSE06's gap. From the vacuum, the 4 functionals' (0/-1) levels span 0.74 eV, or 29% of HSE06's gap. From the vacuum, the 4 functionals' (-1/-2) levels span 0.25 eV, or 10% of HSE06's gap.", "states": [{"charge": 2, "method": "HSE06", "net_spin_μB": 0, "structure": "One Sn lies 0.97 Å along the normal and 0.65 Å sideways from a site of Sn, with 4 S at 2.33, 2.39 (×2) and 2.45 Å and 1 W at 3.57 Å. From it, that site's other neighbours are 2 S at 3.56 Å. One W lies 1.09 Å from the sheet's middle plane, in line with a site of S on the sheet's far side along the normal, with 4 S at 2.25 (×3) and 2.51 Å and 3 Sn at 2.72 (×2) and 3.57 Å. Of the host's atoms, these have drawn apart: S–Sn from 2.56 to 3.14 Å (×2). The sheet bends by 0.3 Å across the cell.", "Bader_charges_e": ["Sn +1.62", "W +1.44"], "one_electron_levels_in_the_gap_eV": {"HSE06": ["0.56: filled, 60% on S, 22% on Sn, 17% on W", "0.61: filled, 68% on S, 18% on Sn, 14% on W", "2.13: empty, 57% on S, 29% on Sn, 13% on W", "2.43: empty, 60% on S, 28% on Sn, 12% on W"], "r²SCAN+rVV10 with spin–orbit coupling": ["0.44 (×2): filled", "0.54 (×2): filled", "1.56 (×2): empty", "1.84 (×2): empty"]}, "charge_correction_eV": 2.47, "nearest_atoms": ["Sn -1.00 0.58 1.20", "W 1.44 -0.83 -1.00", "S -2.14 1.24 -0.87", "S 1.01 -0.58 1.46", "S -0.54 -1.81 -1.41", "S 1.29 1.38 -1.41", "S 3.22 -1.86 -1.92", "S -2.68 -0.93 1.99", "S -0.54 2.78 1.99", "Sn 3.53 0.37 0.27", "Sn 1.44 -3.24 0.27", "Sn -4.27 0.28 0.28", "Sn -2.37 3.56 0.29", "Sn 1.40 3.49 0.25", "Sn -2.32 -2.96 0.25", "S -4.21 2.43 1.69"], "next_states_found": [{"higher_by_eV": {"HSE06": 0.16}, "net_spin_μB": 0, "structure": "One W lies 0.78 Å from the sheet's middle plane, in line with a site of S on the sheet's far side along the normal, with 4 S at 2.20, 2.26 and 2.44 (×2) Å and 3 Sn at 2.65 (×2) and 3.00 Å. Of the host's atoms, these have drawn apart: S–Sn from 2.56 to 3.11 Å (×2) and S–Sn from 2.56 to 3.24 Å (×2)."}]}, {"charge": 1, "method": "HSE06", "net_spin_μB": 1, "structure": "One W lies 1.00 Å from the sheet's middle plane, in line with a site of S on the sheet's far side along the normal, with 4 S at 2.21, 2.42 (×2) and 2.48 Å and 3 Sn at 2.65 (×2) and 3.08 Å. Of the host's atoms, these have drawn apart: S–Sn from 2.56 to 3.17 Å (×2) and S–Sn from 2.56 to 3.23 Å (×2).", "largest_moments_μB": ["W 0.71"], "Bader_charges_e": ["W +1.34"], "one_electron_levels_in_the_gap_eV": {"HSE06": ["0.58: up, filled, 67% on S, 21% on Sn, 12% on W", "0.66: up, filled, 71% on S, 17% on Sn, 12% on W", "0.88: up, filled, 51% on S, 38% on W, 11% on Sn", "0.69: down, filled, 66% on S, 23% on Sn, 11% on W", "0.74: down, filled, 70% on S, 19% on Sn, 11% on W", "2.34: down, empty, 51% on S, 25% on W, 24% on Sn"], "r²SCAN+rVV10 with spin–orbit coupling": ["0.55: filled", "0.63 (×2): filled", "0.68: filled", "0.90: filled", "1.73: empty"]}, "charge_correction_eV": 0.63, "nearest_atoms": ["W 0.00 0.00 -0.99", "S 1.75 -1.01 -1.88", "S -0.64 2.27 -1.52", "S -2.29 -0.59 -1.52", "S -0.56 0.32 1.41", "Sn 1.93 1.37 0.21", "Sn -0.22 -2.36 0.21", "Sn -2.43 1.41 0.26"]}, {"charge": 0, "method": "HSE06", "net_spin_μB": 0, "structure": "One W lies in the sheet's middle plane, in line with a site of S along the normal, with 4 S at 2.12 and 2.58 (×3) Å and 3 Sn at 2.62 Å. Of the host's atoms, these have drawn apart: S–Sn from 2.56 to 3.21 Å (×3). The sheet bends by 0.4 Å across the cell.", "Bader_charges_e": ["W +1.14"], "one_electron_levels_in_the_gap_eV": {"HSE06": ["0.18: filled, 93% on S, 7% on Sn", "0.67: filled, 68% on S, 18% on Sn, 14% on W", "0.88 (×2): filled, 70% on S, 16% on Sn, 14% on W"], "r²SCAN+rVV10 with spin–orbit coupling": ["0.20 (×2): filled", "0.61 (×2): filled", "0.86 (×2): filled", "0.92 (×2): filled"]}, "nearest_atoms": ["W 0.00 0.00 0.44", "S 0.00 0.00 2.56", "S -1.78 -1.03 -1.12", "S 0.00 2.06 -1.12", "S 1.78 -1.03 -1.13", "Sn 2.26 1.30 0.68", "Sn 0.00 -2.60 0.68", "Sn -2.26 1.30 0.69"], "next_states_found": [{"higher_by_eV": {"HSE06": 0.23}, "net_spin_μB": 0, "structure": "One W lies 0.94 Å from the sheet's middle plane, in line with a site of S on the sheet's far side along the normal, with 4 S at 2.24, 2.40 (×2) and 2.50 Å and 3 Sn at 2.63 (×2) and 3.07 Å. Of the host's atoms, these have drawn apart: S–Sn from 2.56 to 3.16 Å, S–Sn from 2.56 to 3.17 Å and S–Sn from 2.56 to 3.27 Å (×2)."}, {"higher_by_eV": {"HSE06": 0.27}, "net_spin_μB": 0, "structure": "One Sn lies 1.14 Å along the normal and 0.78 Å sideways from a site of Sn, with 4 S at 2.34 (×2), 2.40 and 2.45 Å and 1 Sn at 3.33 Å. From it, that site's other neighbours are 2 S at 3.69 and 4.16 Å. One W lies 1.06 Å from the sheet's middle plane, in line with a site of S on the sheet's far side along the normal, with 4 S at 2.15, 2.29 (×2) and 2.46 Å and 2 Sn at 2.74 and 2.77 Å. Of the host's atoms, these have drawn apart: S–Sn from 2.56 to 3.08 Å, S–Sn from 2.56 to 3.11 Å, S–Sn from 2.56 to 3.12 Å (×2), S–Sn from 2.56 to 3.16 Å and S–Sn from 2.56 to 3.18 Å, among others. The sheet bends by 0.3 Å across the cell."}]}, {"charge": -1, "method": "HSE06", "net_spin_μB": 1, "structure": "One Sn lies 1.19 Å along the normal and 0.81 Å sideways from a site of Sn, with 4 S at 2.34, 2.36, 2.38 and 2.45 Å and 1 Sn at 3.33 Å. From it, that site's other neighbours are 2 S at 3.98 and 4.25 Å. One W lies 1.09 Å from the sheet's middle plane, in line with a site of S on the sheet's far side along the normal, with 4 S at 2.16, 2.23, 2.32 and 2.47 Å and 2 Sn at 2.76 Å. Of the host's atoms, these have drawn apart: S–Sn from 2.56 to 3.05 Å, S–Sn from 2.56 to 3.07 Å, S–Sn from 2.56 to 3.08 Å, S–Sn from 2.56 to 3.10 Å and S–Sn from 2.56 to 3.15 Å, among others. The sheet bends by 0.4 Å across the cell.", "largest_moments_μB": ["Sn 0.19", "S 0.11", "S 0.08", "S 0.08", "S 0.06", "W 0.06", "S 0.05"], "Bader_charges_e": ["Sn +1.59", "W +1.53"], "one_electron_levels_in_the_gap_eV": {"HSE06": ["0.61: up, filled, 61% on S, 26% on Sn, 14% on W", "0.89: up, filled, 68% on S, 23% on Sn, 8% on W", "1.27: up, filled, 64% on S, 31% on Sn, 6% on W", "1.87: up, filled, 66% on S, 29% on Sn, 5% on W", "0.13: down, filled, 93% on S, 7% on Sn", "0.66: down, filled, 60% on S, 26% on Sn, 14% on W", "0.95: down, filled, 68% on S, 24% on Sn, 8% on W", "1.37: down, filled, 64% on S, 29% on Sn, 6% on W", "2.36: down, empty, 64% on S, 31% on Sn, 6% on W"], "r²SCAN+rVV10 with spin–orbit coupling": ["0.57: filled", "0.61: filled", "0.81: filled", "0.86: filled", "1.25: filled", "1.32: filled", "1.71: filled", "1.88: empty"]}, "charge_correction_eV": 0.55, "nearest_atoms": ["Sn 1.11 0.61 1.45", "W -1.50 -0.86 -0.99", "S -0.84 -0.68 1.38", "S 2.12 1.19 -0.71", "S 0.19 -1.88 -1.86", "S -1.43 1.29 -1.53", "S -3.40 -1.90 -1.84", "S 2.89 -0.59 2.42", "S 0.64 2.83 2.18", "Sn -1.50 -3.29 0.32", "Sn -3.57 0.34 0.41", "Sn 4.27 0.27 0.46", "Sn 2.33 3.55 0.37", "Sn 2.17 -2.82 0.31", "Sn -1.43 3.38 0.26", "S 4.27 2.53 1.74"], "next_states_found": [{"higher_by_eV": {"HSE06": 0.03}, "net_spin_μB": 1, "structure": "One W lies 0.25 Å from the sheet's middle plane, in line with a site of S on the sheet's far side along the normal, with 4 S at 2.23, 2.51 (×2) and 2.54 Å and 3 Sn at 2.62 Å. Of the host's atoms, these have drawn apart: S–Sn from 2.56 to 3.02 Å, S–Sn from 2.56 to 3.04 Å, S–Sn from 2.56 to 3.07 Å, S–Sn from 2.56 to 3.10 Å (×2) and S–Sn from 2.56 to 3.11 Å, among others. The sheet bends by 0.3 Å across the cell."}, {"higher_by_eV": {"HSE06": 0.22}, "net_spin_μB": 1, "structure": "One W lies 0.72 Å from the sheet's middle plane, in line with a site of S on the sheet's far side along the normal, with 4 S at 2.32 (×2), 2.50 and 2.54 Å and 3 Sn at 2.65 and 2.69 (×2) Å. Of the host's atoms, these have drawn apart: S–Sn from 2.56 to 3.14 Å, S–Sn from 2.56 to 3.15 Å and S–Sn from 2.56 to 3.31 Å (×2). The sheet bends by 0.3 Å across the cell."}]}, {"charge": -2, "method": "HSE06", "net_spin_μB": 0, "structure": "One Sn lies 1.28 Å along the normal and 0.84 Å sideways from a site of Sn, with 4 S at 2.34, 2.37 (×2) and 2.45 Å and 2 Sn at 3.33 Å. From it, that site's other neighbours are 2 S at 4.34 Å. One W lies 1.13 Å from the sheet's middle plane, in line with a site of S on the sheet's far side along the normal, with 4 S at 2.18 (×2), 2.35 and 2.48 Å and 2 Sn at 2.78 Å. Of the host's atoms, these have drawn apart: S–Sn from 2.56 to 3.04 Å (×2), S–Sn from 2.56 to 3.09 Å (×2), S–Sn from 2.56 to 3.10 Å (×2) and S–Sn from 2.56 to 3.22 Å (×2). The sheet bends by 0.4 Å across the cell.", "Bader_charges_e": ["Sn +1.58", "W +1.58"], "one_electron_levels_in_the_gap_eV": {"HSE06": ["0.20: filled, 94% on S, 6% on Sn", "0.69: filled, 60% on S, 28% on Sn, 13% on W", "0.96: filled, 69% on S, 25% on Sn, 7% on W", "1.23: filled, 65% on S, 31% on Sn, 5% on W", "1.73: filled, 69% on S, 28% on Sn"], "r²SCAN+rVV10 with spin–orbit coupling": ["0.18 (×2): filled", "0.63 (×2): filled", "0.91 (×2): filled", "1.24 (×2): filled", "1.63 (×2): filled"]}, "charge_correction_eV": 2.33, "nearest_atoms": ["Sn 1.13 0.65 1.50", "W -1.52 -0.88 -1.08", "S -0.90 -0.52 1.29", "S 2.12 1.22 -0.67", "S 0.21 -1.95 -1.86", "S -1.59 1.15 -1.87", "S -3.42 -1.98 -1.90", "S 0.87 2.83 2.39", "S 2.89 -0.65 2.40", "Sn -3.59 0.32 0.34", "Sn -1.52 -3.27 0.34", "Sn 2.36 3.56 0.46", "Sn 4.26 0.26 0.46", "Sn 2.15 -2.82 0.31", "Sn -1.37 3.27 0.30", "S 4.33 2.50 1.76"], "next_states_found": [{"higher_by_eV": {"HSE06": 0.44}, "net_spin_μB": 0, "structure": "One W lies 0.76 Å from the sheet's middle plane, in line with a site of S on the sheet's far side along the normal, with 4 S at 2.15, 2.42 (×2) and 2.55 Å and 3 Sn at 2.71 (×2) and 2.76 Å. Of the host's atoms, these have drawn apart: S–Sn from 2.56 to 3.22 Å, S–Sn from 2.56 to 3.23 Å, S–Sn from 2.56 to 3.25 Å and S–Sn from 2.56 to 3.36 Å (×2). The sheet bends by 0.4 Å across the cell."}, {"higher_by_eV": {"HSE06": 0.63}, "net_spin_μB": 2, "structure": "One W lies 0.63 Å from the sheet's middle plane, in line with a site of S on the sheet's far side along the normal, with 4 S at 2.44 (×3) and 2.49 Å and 3 Sn at 2.65 Å. Of the host's atoms, these have drawn apart: S–Sn from 2.56 to 3.17 Å (×3) and S–Sn from 2.56 to 3.18 Å (×3). The sheet bends by 0.3 Å across the cell."}]}], "lowest_neutral_shapes_of_the_search": [{"method": "r²SCAN+rVV10, roughly, in the small cell", "above_the_lowest_eV": 0.0, "net_spin_μB": 0, "structure": "One W lies 0.09 Å from the sheet's middle plane, in line with a site of S on the sheet's far side along the normal, with 4 S at 2.14 and 2.57 (×3) Å and 3 Sn at 2.60 Å. Of the host's atoms, these have drawn apart: S–Sn from 2.57 to 3.02 Å (×2), S–Sn from 2.57 to 3.16 Å (×2) and S–Sn from 2.57 to 3.17 Å."}, {"method": "r²SCAN+rVV10, roughly, in the small cell", "above_the_lowest_eV": 0.02, "net_spin_μB": 0, "structure": "One W lies 1.01 Å from the sheet's middle plane, in line with a site of S on the sheet's far side along the normal, with 4 S at 2.21, 2.37, 2.42 and 2.54 Å and 3 Sn at 2.63 (×2) and 3.03 Å. Of the host's atoms, these have drawn apart: S–Sn from 2.57 to 3.17 Å, S–Sn from 2.57 to 3.19 Å, S–Sn from 2.57 to 3.23 Å and S–Sn from 2.57 to 3.27 Å."}, {"method": "r²SCAN+rVV10, roughly, in the small cell", "above_the_lowest_eV": 0.36, "net_spin_μB": 0, "structure": "One Sn lies 1.16 Å along the normal and 0.73 Å sideways from a site of Sn, with 4 S at 2.34 (×2), 2.40 and 2.47 Å and 1 Sn at 3.32 Å. From it, that site's other neighbours are 2 S at 3.74 and 4.22 Å. One W lies 1.14 Å from the sheet's middle plane, in line with a site of S on the sheet's far side along the normal, with 4 S at 2.16, 2.29 (×2) and 2.50 Å and 2 Sn at 2.73 and 2.76 Å. Of the host's atoms, these have drawn apart: S–Sn from 2.57 to 3.11 Å (×2), S–Sn from 2.57 to 3.15 Å, S–Sn from 2.57 to 3.16 Å and S–Sn from 2.57 to 3.21 Å. The sheet bends by 0.1 Å across the cell."}], "the_same_neutral_atoms_as_another_defect": {"lower_by_eV": {"HSE06": 2.05, "r²SCAN+rVV10": 2.17}, "method": "HSE06", "net_spin_μB": 2, "structure": "One Sn lies 1.55 Å beyond the sheet's outer plane of atoms, in line with a site of S on the sheet's far side along the normal, with 3 S at 2.60 Å and 1 W at 3.53 Å. One W lies 0.06 Å along the normal from a site of Sn, with 6 S at 2.41 (×2), 2.46 (×2) and 2.47 (×2) Å and 1 Sn at 3.53 Å."}, "run_times": ["r²SCAN+rVV10 single point in our DFT code (36 atoms): 12 s on 4 vCPUs (AMD EPYC).", "r²SCAN+rVV10 rough relaxations of the search, up to eight in turn, in our DFT code, 20 runs (37 atoms): 70 to 825 s each on 4 vCPUs (AMD EPYC 9755).", "relaxations with a learned potential, and not DFT (37 atoms): 10 s on one shared H100.", "r²SCAN+rVV10 single point in our DFT code, 7 runs (108 to 109 atoms): 27 to 149 s each on 16 vCPUs (AMD EPYC, AMD EPYC 9755, Intel Xeon 6975P-C).", "r²SCAN+rVV10 relaxation in our DFT code, 15 runs (109 atoms): 104 to 924 s each on 16 vCPUs (AMD EPYC 9755, Intel Xeon 6975P-C).", "HSE06 single point in our DFT code (108 atoms): 14 s on one H100.", "HSE06 relaxation in our DFT code, 18 runs (109 atoms): 14 to 41 s each on one H100.", "r²SCAN+rVV10 search for a lower electronic state in our DFT code, 7 runs (109 atoms): 279 to 592 s each on 16 vCPUs (AMD EPYC 9755).", "HSE06 search for a lower electronic state in our DFT code, 7 runs (109 atoms): 28 to 42 s each on one H100.", "screened hybrid single point in our DFT code (108 atoms): 26 s on one H200.", "screened hybrid single point with a search for a lower electronic state in our DFT code, 5 runs (109 atoms): 35 to 87 s each on one H100.", "rev-vdW-DF2 single point in our DFT code (108 atoms): 23 s on 16 vCPUs (AMD EPYC).", "rev-vdW-DF2 relaxation with a search for a lower electronic state in our DFT code, 5 runs (109 atoms): 156 to 509 s each on 16 vCPUs (AMD EPYC 9755).", "r²SCAN+rVV10 spin–orbit single point in our DFT code (108 atoms): 13 s on one H200.", "r²SCAN+rVV10 spin–orbit single point with a search for a lower electronic state in our DFT code, 5 runs (109 atoms): 16 to 25 s each on one H100."]}